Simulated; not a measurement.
{"series": "infrared bands: on several surfaces: first SiH₃(NiPr₂) binds at X–H and loses NiPr₂ as HNiPr₂; and in this step the grafted group loses H as H₂ to another X–H", "what_changes": "the surface", "about": "These values are gathered from the members' own records, and the series may have further members that aren't given here. A pair of members is compared in the methods that have both. The methods disagree on it if two put it in opposite orders, each by more than any stated margin, and it's otherwise too close to tell if one is within that margin. Signs are counted likewise. A percentage is null where the mean size is within the margin. Agreement between methods doesn't show that they're right.", "quantities": [{"quantity": "the harmonic wavenumber of the mean M–H stretch of MH₂, after the step, in cm⁻¹", "methods_and_checks": ["Plane-wave PAW DFT on slabs in VASP 6.6.1, with each method's force constants at its own minimum, for the atoms around the named group alone. In the quantity's name, M stands for an added group's central atom, A for one of the face's own atoms other than C, N, O or a chalcogen, and Hal for a halogen. A mean is over r²SCAN+rVV10's modes of that motion, by our code's assignment, whatever their phase or intensity, so neither it nor a highest mode need be where a member's band peaks. The other methods' modes are matched to those. Anharmonicity, which these values lack, lowers a stretch of H by about 4%, or more if it's hydrogen-bonded. Against 27 measured bands of groups on oxides and nitrides, mostly as powders or films, r²SCAN+rVV10's wavenumbers (with anharmonicity for stretches of H, and otherwise harmonic) are a median 1.5% off, or 27 cm⁻¹, with 11 too high. 25 are within 6%, and the worst is 9% off. Of 24 differences of 20 cm⁻¹ or more between like bands, 19 have the right sign, and their median error is 60%. 2 more measured bands couldn't be matched with a calculated one. 1 hadn't finished, and couldn't turn the verdict. That missed our marks, which were a median of 2.5%, nine in ten within 6%, four signs in five, and differences to 50%."], "members": [{"member": "amorphous InGaZnO₄ with 6.9 OH per nm²", "note": "Here it's the mean Si–H stretch of SiH₂ on two O.", "r²SCAN+rVV10": 2162.0, "rev-vdW-DF2": 2096.0, "PBEsol": 2090.0}, {"member": "amorphous SiO₂ with 4.1 OH per nm²", "note": "Here it's the mean Si–H stretch of SiH₂ on two O.", "r²SCAN+rVV10": 2288.0, "rev-vdW-DF2": 2217.0, "PBEsol": 2194.0}], "agreement": {"margin": 10.0, "all methods": {"on_each_member's_sign": {"agree": 2, "disagree": 0}, "on_each_pair's_order": {"agree": 1, "disagree": 0}}, "rev-vdW-DF2 against r²SCAN+rVV10": {"on_each_member's_sign": {"agree": 2, "disagree": 0}, "on_each_pair's_order": {"agree": 1, "disagree": 0}, "mean_difference": -68.5, "mean_absolute_difference_as_percent_of_the_mean_size": 3.1, "mean_absolute_difference_in_changes_between_members_as_percent_of_their_mean_size": 4.0}, "PBEsol against r²SCAN+rVV10": {"on_each_member's_sign": {"agree": 2, "disagree": 0}, "on_each_pair's_order": {"agree": 1, "disagree": 0}, "mean_difference": -83.0, "mean_absolute_difference_as_percent_of_the_mean_size": 3.7, "mean_absolute_difference_in_changes_between_members_as_percent_of_their_mean_size": 17.5}}}, {"quantity": "the harmonic wavenumber of the mean scissor of MH₂, after the step, in cm⁻¹", "methods_and_checks": ["Plane-wave PAW DFT on slabs in VASP 6.6.1, with each method's force constants at its own minimum, for the atoms around the named group alone. In the quantity's name, M stands for an added group's central atom, A for one of the face's own atoms other than C, N, O or a chalcogen, and Hal for a halogen. A mean is over r²SCAN+rVV10's modes of that motion, by our code's assignment, whatever their phase or intensity, so neither it nor a highest mode need be where a member's band peaks. The other methods' modes are matched to those. Anharmonicity, which these values lack, lowers a stretch of H by about 4%, or more if it's hydrogen-bonded. Against 27 measured bands of groups on oxides and nitrides, mostly as powders or films, r²SCAN+rVV10's wavenumbers (with anharmonicity for stretches of H, and otherwise harmonic) are a median 1.5% off, or 27 cm⁻¹, with 11 too high. 25 are within 6%, and the worst is 9% off. Of 24 differences of 20 cm⁻¹ or more between like bands, 19 have the right sign, and their median error is 60%. 2 more measured bands couldn't be matched with a calculated one. 1 hadn't finished, and couldn't turn the verdict. That missed our marks, which were a median of 2.5%, nine in ten within 6%, four signs in five, and differences to 50%."], "members": [{"member": "amorphous InGaZnO₄ with 6.9 OH per nm²", "note": "Here it's the mean scissor of SiH₂ on two O.", "r²SCAN+rVV10": 997.0, "rev-vdW-DF2": 961.0, "PBEsol": 946.0}, {"member": "amorphous SiO₂ with 4.1 OH per nm²", "note": "Here it's the mean scissor of SiH₂ on two O.", "r²SCAN+rVV10": 997.0, "rev-vdW-DF2": 960.0, "PBEsol": 948.0}], "agreement": {"margin": 10.0, "all methods": {"on_each_member's_sign": {"agree": 2, "disagree": 0}, "on_each_pair's_order": {"agree": 0, "disagree": 0, "too_close_to_tell": 1}}, "rev-vdW-DF2 against r²SCAN+rVV10": {"on_each_member's_sign": {"agree": 2, "disagree": 0}, "on_each_pair's_order": {"agree": 0, "disagree": 0, "too_close_to_tell": 1}, "mean_difference": -36.5, "mean_absolute_difference_as_percent_of_the_mean_size": 3.7, "mean_absolute_difference_in_changes_between_members_as_percent_of_their_mean_size": null}, "PBEsol against r²SCAN+rVV10": {"on_each_member's_sign": {"agree": 2, "disagree": 0}, "on_each_pair's_order": {"agree": 0, "disagree": 0, "too_close_to_tell": 1}, "mean_difference": -50.0, "mean_absolute_difference_as_percent_of_the_mean_size": 5.0, "mean_absolute_difference_in_changes_between_members_as_percent_of_their_mean_size": null}}}]}